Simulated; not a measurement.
{"formula": "BaCaAg2Bi2", "space_group": "P-3m1", "property": "electric field gradients and quadrupole couplings", "method": {"name": "r²SCAN+rVV10", "program": "dft", "known_error": "In our tests on 74 crystals, 83 quadrupole couplings of various elements lay typically 10% from the measured ones, and within 25% four times in five, though small ones can be far off."}, "notes": ["The gradients are for atoms at rest. Vzz is the tensor's principal value of largest size. A coupling is the size of eQVzz/h, for the isotope's tabulated quadrupole moment Q (Stone, IAEA, INDC(NDS)-0833, 2021, and for Bi arXiv:2503.19488). The gradients are calculated with harder PAW data than usual, which can change the gradients at elements other than Bi by about a tenth.", "Spin–orbit coupling is left out, which can move the gradients at and beside Bi. In our tests it moved some heavy elements' by next to nothing, and Bi's in Bi₂Se₃ by over half."], "caution": "Some of these results are doubtful; see the notes after them.", "structure": {"cell": {"a": 4.893, "c": 8.452}, "sites": [["Ba", "1a", 0, 0, 0], ["Ca", "1b", 0, 0, 0.5], ["Ag", "2d", "1/3", "2/3", 0.316], ["Bi", "2d", "1/3", "2/3", 0.736]], "relaxed_in": "r²SCAN+rVV10", "starting_structure": "a calculated one from the Alexandria database"}, "values": {"sites": {"Ba": {"Vzz_1e21_V_per_m2": 0.35, "asymmetry": 0.0, "isotope": "137Ba", "quadrupole_coupling_size_MHz": 2.0, "highest_NQR_line_MHz": 0.999}, "Ca": {"Vzz_1e21_V_per_m2": 0.47, "asymmetry": 0.0, "isotope": "43Ca", "quadrupole_coupling_size_MHz": 0.461, "highest_NQR_line_MHz": 0.099}, "Ag": {"Vzz_1e21_V_per_m2": 10.0, "asymmetry": 0.0}, "Bi": {"Vzz_1e21_V_per_m2": -23.5, "asymmetry": 0.0, "Vzz_axis": "along c", "isotope": "209Bi", "quadrupole_coupling_size_MHz": 240, "highest_NQR_line_MHz": 39.9}}}, "ground_state": {"method": "r²SCAN+rVV10", "program": "dft", "energy_above_hull_meV_per_atom": 2, "magnetic_order": "none"}, "notes_on_the_results": {"notes": ["By Löwdin's projections, Bi's p orbital along the axis of Vzz holds 1.43 electrons, and the two across it 1.32 each on average. These counts move charge from anions to cations, so they compare only between sites with like neighbours, and to about 0.03 electron. In our tests an imbalance of under 0.2 electron followed the gradient poorly.", "At Ba, Ca and Ag, a coarser mesh of k-points may change the gradient by up to a quarter, or by 0.04 × 10²¹ V/m² where it is small.", "The remaining notes are on the crystal's structure and ground state.", "The ground state's bands, in r²SCAN+rVV10, touch or overlap only slightly, and that functional can close a real gap.", "Spin–orbit coupling takes the ground state's density of states at the Fermi level from 0.02 to 0.04 per eV per atom."]}, "run_times": {"this_property": ["r²SCAN+rVV10 single point with electric field gradients, 2 runs (6 atoms, 800 eV cutoff): 27 s (1,352 k-points) and 36 s (2,890 k-points) on 16 vCPUs (AMD EPYC).", "r²SCAN+rVV10 single point (6 atoms, 600 k-points): 25 s on 4 vCPUs (AMD EPYC).", "Together these used 18 vCPU-minutes."]}}